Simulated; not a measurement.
{"formula": "NaCaGeO3(OH)", "space_group": "P2_1", "property": "electric field gradients and quadrupole couplings", "method": {"name": "r²SCAN", "program": "dft", "known_error": "In our tests on 74 crystals, 83 quadrupole couplings of various elements lay typically 10% from the measured ones, and within 25% four times in five, though small ones can be far off."}, "notes": ["The gradients are for atoms at rest. Vzz is the tensor's principal value of largest size. A coupling is the size of eQVzz/h, for the isotope's tabulated quadrupole moment Q (Stone, IAEA, INDC(NDS)-0833, 2021). A site's number counts its element's sites in the structure's order.", "Our tests had no ²H. Where water or a CH₃, NH₃ or NH₄ group turns, a measured coupling is an average, and can be far smaller.", "The remaining notes are on the crystal's structure and ground state.", "The gap in r²SCAN is typically 20 to 30% too narrow, by our tests."], "caution": "Some of these results are doubtful; see the notes after them.", "structure": {"cell": {"a": 5.549, "b": 7.113, "c": 5.576, "beta": 115.76}, "sites": [["Na", "2a", 0.1312, 0, 0.2403], ["Ca", "2a", 0.4959, 0.7502, 0.0072], ["Ge", "2a", 0.1535, 0.5116, 0.3759], ["O", "2a", 0.1906, 0.0011, 0.8134], ["O", "2a", 0.2614, 0.5025, 0.7202], ["O", "2a", 0.2952, 0.3042, 0.2929], ["O", "2a", 0.2948, 0.7029, 0.2874], ["H", "2a", 0.4606, 0.266, 0.4625]], "relaxed_in": "r²SCAN", "starting_structure": "a calculated one from the Open Quantum Materials Database"}, "values": {"sites": {"Na": {"Vzz_1e21_V_per_m2": 2.03, "asymmetry": 0.45, "Vzz_axis": "at 81° to its shortest bond (to O)", "isotope": "23Na", "quadrupole_coupling_size_MHz": 5.1, "highest_NQR_line_MHz": 2.63}, "Ca": {"Vzz_1e21_V_per_m2": -1.66, "asymmetry": 0.41, "isotope": "43Ca", "quadrupole_coupling_size_MHz": 1.64, "highest_NQR_line_MHz": 0.345}, "Ge": {"Vzz_1e21_V_per_m2": 8.51, "asymmetry": 0.26, "isotope": "73Ge", "quadrupole_coupling_size_MHz": 40.3, "highest_NQR_line_MHz": 6.68}, "O1": {"Vzz_1e21_V_per_m2": 8.98, "asymmetry": 0.11, "isotope": "17O", "quadrupole_coupling_size_MHz": 5.56, "highest_NQR_line_MHz": 1.66}, "O2": {"Vzz_1e21_V_per_m2": 8.85, "asymmetry": 0.03, "isotope": "17O", "quadrupole_coupling_size_MHz": 5.48, "highest_NQR_line_MHz": 1.64}, "O3": {"Vzz_1e21_V_per_m2": -9.04, "asymmetry": 0.9, "isotope": "17O", "quadrupole_coupling_size_MHz": 5.6, "highest_NQR_line_MHz": 1.5}, "O4": {"Vzz_1e21_V_per_m2": 8.37, "asymmetry": 0.31, "isotope": "17O", "quadrupole_coupling_size_MHz": 5.18, "highest_NQR_line_MHz": 1.53}, "H": {"Vzz_1e21_V_per_m2": 1.9, "asymmetry": 0.17, "isotope": "2H", "quadrupole_coupling_size_MHz": 0.131, "highest_NQR_line_MHz": 0.104}}}, "ground_state": {"method": "r²SCAN", "program": "dft", "energy_above_hull_meV_per_atom": 0, "magnetic_order": "none"}, "notes_on_the_results": {"notes": ["Where the asymmetry is near 1, Vzz's sign and axis say little."]}, "run_times": {"this_property": ["r²SCAN single point with electric field gradients (16 atoms, 192 k-points): 11 s on 16 vCPUs (Intel Xeon)."]}}